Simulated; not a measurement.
{"subject": "A step of wet etching: the Si–N bond of Si(NH₂)₃–NHSiH₃, attacked in water by water, with 3 further water molecules", "context": "The cluster is a free molecule that stands for one site of silicon nitride, with no lattice to hold it. The etchant is met in rinses and every aqueous bath. Clusters and etchants are crossed systematically, so this needn't be a workable etch, and one step's rate isn't a film's etch rate.", "cluster_smiles": "N[Si:1](N)(N)[NH:2][SiH3]", "etchant_smiles": "[OH2:3]", "numbered_atoms": "1 is the centre, 2 leaves it, and 3 or an atom like it attacks. Protons on N, O, S and halogens are free to move, so the names are of the starting forms.", "total_charge": 0, "method": {"search": "A learned potential (OrbMol-v2), with a correction for the solvent that we fitted to DFT, searched at random for the complexes, intermediates and saddles, with protons passing directly or by way of the other molecules. It kept only paths on which the named etchant breaks the named bond, though a water may bind the centre too, and which leave the cluster's other bonds whole. So an attack by another of the molecules, on another bond or on a capping group may be faster. Most of that search ran on a quicker network that we taught to copy the potential, which then refined the lowest. All structures are closed shells, so no path by way of radicals, or of the solid's own electrons and holes, was searched.", "structures_and_vibrations": "B3LYP-D4 in PySCF, in a C-PCM continuum of water with SMD's radii (but at least 2 Å for metals), then converged the lowest candidates, followed each saddle downhill to both its ends by relaxations in short steps, and gave the vibrations, by differences of its forces. Its basis is def2-SVP on H to F, and def2-TZVP on heavier atoms without the main groups' f functions, with diffuse functions on N, chalcogens and halogens. Every structure, vibration and energy here is from DFT or beyond. ", "energies": "Final energies are single points by PySCF, in the def2-TZVPD basis with density fitting, in SMD's continuum of water at 25 °C, with SMD18's radii for Br and I and at least 2 Å for each metal. Elements past Kr have def2's scalar-relativistic core potentials, and there is no other relativity, no spin–orbit coupling and no counterpoise correction. The second continuum is C-PCM, with 1.2 times the van der Waals radii (1.32 Å for H, and at least 2.4 Å for metals) and no surface tensions. The values in a vacuum are on the same structures. There most ions with two or more negative charges don't bind their last electrons, which only the basis holds in. CCSD(T) is a composite estimate of its basis limit in a vacuum, with ωB97M-V's solvation energy added: Hartree–Fock in quadruple zeta, MP2's correlation extrapolated from triple and quadruple zeta (both by PySCF), and Psi4's DLPNO-CCSD(T) less its local MP2 in triple zeta, with its normal cut-offs, but for a tight one on pairs and looser ones on triples. The bases are jun-cc-pV(n+d)Z for H, B to F and Al to Cl, cc-pwCVnZ for the d block, and aug-cc-pwCVnZ less its highest diffuse shell for the heavier p block, with core potentials from Cu on. The d block's outer cores and the heavier p block's d shells are correlated, and other cores are frozen. On 14 small reactions of ours, the local approximation was 0.014 eV (0.6% of their mean size) from canonical CCSD(T) on average, and at most 0.04 eV (3%), and bound every complex a little too weakly.", "charges_and_bond_orders": "Charges, Wiberg's bond orders (both in intrinsic atomic orbitals) and frontier levels are ωB97M-V's in SMD. Atoms are numbered by their lines in that point's own structure, and angles are in degrees.", "free_energies": "A free energy adds to each method's energy the zero-point and thermal terms of a rigid rotor and harmonic oscillator, with Grimme's free-rotor entropy for soft modes, at 1 mol/L. Each state is the lowest arrangement that was found for it, with no symmetry number or entropy of conformers, so values are for one bond. Changes of conformer and of hydrogen bonds, the moves of protons away from an intermediate's centre or within the reactants' and products' complexes, and a metal's uptake of water are all taken to be fast.", "barriers_and_rates": "The barrier is the largest rise in free energy along the path, from the separate reactants, their complex, or any intermediate that is reached before that rise's top. B3LYP-D4, with estimated thermal terms, judges which minima off the path are so reached. But where such a minimum seemed deep enough to raise the barrier, and its way in lay within about 30 kJ/mol of that top, ωB97M-V at 25 °C settles it for all methods. Every method's barrier is along the path that is lowest by ωB97M-V, which needn't be its own lowest. Rates are Eyring's, with no tunnelling or recrossing. The continuum is that of pure water at 25 °C at every temperature, which is a rough stand-in for a hot or concentrated bath, and its own entropy is counted in the energy. Bringing molecules together costs a gas's entropy here, so a barrier from the separate reactants probably grows too fast with temperature, by roughly 15 kJ/mol in 100 K, and these rates give no reliable activation energy."}, "known_errors": "These calculations missed their check against measurements, in every method. On 31 measured rates of molecules in water, ωB97M-V's barriers are 13 kJ/mol (17%) off on average, which is over a hundredfold in rate. It orders 49 of 53 clearly different pairs of molecules' rates rightly, but its differences are about as far off as the measured ones are large. Against 19 etch rates of Si, Ge and their compounds, each taken as one site's barrier, it's 27 kJ/mol (30%) off, and orders only 16 of 21 clear pairs rightly, so it doesn't predict selectivities. Its 22 activation energies are 30 kJ/mol (51%) too low on average. No molecule tested an oxidation, fluoride's attack on Si, or any bond of Si or Ge but Si–O, and nothing tested HfO₂, ZrO₂, a low-k film or any III–V compound but AlN. For Si–N bonds, ωB97M-V's barriers are 38 kJ/mol (40%) too low on average against six etch rates of silicon nitride, and they wrongly make it faster than silica in dilute HF. In our own tests, three new searches in place of the one, with an earlier and less thorough way of following them up, moved 102 barriers by 4 kJ/mol (6%) on average, 13 of them by over 10, and by at most 26. Converging and vibrating the structures again in a triple-zeta basis on every atom moved 21 smaller cases' barriers by 1.2 kJ/mol (1.4%) on average, and by at most 4. The forces leave out the grid's response. Adding it, on a finer grid, moved 34 structures' free energies by 0.3 kJ/mol on average (0.4% of a typical barrier), and by at most 3.", "separate_reactants": {"about": "The zero of every level is the cluster alone at 1 mol/L, and the etchant together with its waters at 13.8 mol/L, which is pure water's 55.3 shared among such clusters, each in the continuum.", "cluster": {"centre": "Si2", "centre's_charge": 1.74, "centre's_neighbours": [{"atoms": "Si2–N5", "group": "NH(Si), which leaves", "length_ang": 1.733, "bond_order": 0.74, "charge": -1.2, "hydrogen_bonds_accepted": 0}, {"atoms": "Si2–N1", "group": "NH₂", "length_ang": 1.723, "bond_order": 0.79, "charge": -1.05, "hydrogen_bonds_accepted": 0, "angle_from_the_leaving_atom": 103}, {"atoms": "Si2–N3", "group": "NH₂", "length_ang": 1.719, "bond_order": 0.81, "charge": -1.06, "hydrogen_bonds_accepted": 0, "angle_from_the_leaving_atom": 121}, {"atoms": "Si2–N4", "group": "NH₂", "length_ang": 1.72, "bond_order": 0.81, "charge": -1.05, "hydrogen_bonds_accepted": 0, "angle_from_the_leaving_atom": 104}], "highest_filled_eV": -9.282, "lowest_empty_eV": 0.824}, "etchant_with_its_waters": {"molecules": "4 H₂O", "highest_filled_eV": -11.552}}, "mechanism": "associative: the centre takes a new group, and the bond breaks afterwards", "lowest_path_found": [{"point": "the reactants' complex", "molecules": "Si₂H₁₀N₄ + 4 H₂O", "free_energy_at_25_C_kJ_per_mol": {"ωB97M-V": 13.5, "PBE0-D3(BJ)": 4.3, "r²SCAN-D4": 6.3, "LC-ωPBE-D3(BJ)": 9.7, "CCSD(T)": 15.2, "ωB97M-V in C-PCM": 23.4}, "energy_without_thermal_terms_by_ωB97M-V_kJ_per_mol": -36.4, "centre": "Si2", "centre's_charge": 1.75, "centre's_neighbours": [{"atoms": "Si2–N5", "group": "NH(Si), which leaves", "length_ang": 1.723, "bond_order": 0.78, "charge": -1.19, "hydrogen_bonds_accepted": 0}, {"atoms": "Si2–N1", "group": "NH₂", "length_ang": 1.734, "bond_order": 0.78, "charge": -1.01, "hydrogen_bonds_accepted": 1, "angle_from_the_leaving_atom": 111}, {"atoms": "Si2–N3", "group": "NH₂", "length_ang": 1.73, "bond_order": 0.78, "charge": -1.01, "hydrogen_bonds_accepted": 1, "angle_from_the_leaving_atom": 104}, {"atoms": "Si2–N4", "group": "NH₂", "length_ang": 1.733, "bond_order": 0.77, "charge": -1.02, "hydrogen_bonds_accepted": 1, "angle_from_the_leaving_atom": 119}]}, {"point": "saddle 1", "what": "Between the two ends of its descents, Si2–O10 forms.", "unstable_mode_per_cm": "107i", "that_mode_mostly_changes": ["Si2–O10"], "free_energy_at_25_C_kJ_per_mol": {"ωB97M-V": 77.1, "PBE0-D3(BJ)": 71.1, "r²SCAN-D4": 64.7, "LC-ωPBE-D3(BJ)": 73.9, "CCSD(T)": 85.9, "ωB97M-V in C-PCM": 80.5}, "energy_without_thermal_terms_by_ωB97M-V_kJ_per_mol": 29.5, "centre": "Si2", "centre's_charge": 1.74, "centre's_neighbours": [{"atoms": "Si2–N5", "group": "NH(Si), which leaves", "length_ang": 1.733, "bond_order": 0.77, "charge": -1.19, "hydrogen_bonds_accepted": 0}, {"atoms": "Si2–N1", "group": "NH₂", "length_ang": 1.701, "bond_order": 0.86, "charge": -1.03, "hydrogen_bonds_accepted": 0, "angle_from_the_leaving_atom": 104}, {"atoms": "Si2–N3", "group": "NH₃", "length_ang": 1.85, "bond_order": 0.54, "charge": -0.79, "hydrogen_bonds_accepted": 0, "angle_from_the_leaving_atom": 103}, {"atoms": "Si2–N4", "group": "NH₂", "length_ang": 1.706, "bond_order": 0.84, "charge": -1.03, "hydrogen_bonds_accepted": 0, "angle_from_the_leaving_atom": 102}, {"atoms": "Si2–O10", "group": "OH", "length_ang": 2.645, "bond_order": 0.13, "charge": -0.93, "hydrogen_bonds_accepted": 2, "angle_from_the_leaving_atom": 176}]}, {"point": "intermediate 1", "what": "an adduct", "molecules": "Si₂H₁₂N₄O + 3 H₂O", "free_energy_at_25_C_kJ_per_mol": {"ωB97M-V": -5.3, "PBE0-D3(BJ)": -9.2, "r²SCAN-D4": -14.1, "LC-ωPBE-D3(BJ)": -8.3, "CCSD(T)": -4.2, "ωB97M-V in C-PCM": 5.2}, "energy_without_thermal_terms_by_ωB97M-V_kJ_per_mol": -72.6, "centre": "Si2", "centre's_charge": 1.73, "centre's_neighbours": [{"atoms": "Si2–N5", "group": "NH(Si), which leaves", "length_ang": 1.746, "bond_order": 0.74, "charge": -1.18, "hydrogen_bonds_accepted": 0}, {"atoms": "Si2–N1", "group": "NH₃", "length_ang": 2.083, "bond_order": 0.37, "charge": -0.77, "hydrogen_bonds_accepted": 0, "angle_from_the_leaving_atom": 88}, {"atoms": "Si2–N3", "group": "NH₂", "length_ang": 1.763, "bond_order": 0.72, "charge": -0.99, "hydrogen_bonds_accepted": 1, "angle_from_the_leaving_atom": 120}, {"atoms": "Si2–N4", "group": "NH₂", "length_ang": 1.758, "bond_order": 0.74, "charge": -1.0, "hydrogen_bonds_accepted": 1, "angle_from_the_leaving_atom": 120}, {"atoms": "Si2–O9", "group": "OH", "length_ang": 1.755, "bond_order": 0.57, "charge": -0.89, "hydrogen_bonds_accepted": 1, "angle_from_the_leaving_atom": 95}]}, {"point": "saddle 2", "what": "Between the two ends of its descents, H27 moves from O9 to N5.", "unstable_mode_per_cm": "722i", "that_mode_mostly_changes": ["O9–H27", "N5–H27"], "free_energy_at_25_C_kJ_per_mol": {"ωB97M-V": 39.0, "PBE0-D3(BJ)": 29.0, "r²SCAN-D4": 21.7, "LC-ωPBE-D3(BJ)": 29.8, "CCSD(T)": 42.5, "ωB97M-V in C-PCM": 50.6}, "energy_without_thermal_terms_by_ωB97M-V_kJ_per_mol": -12.0, "centre": "Si2", "centre's_charge": 1.71, "centre's_neighbours": [{"atoms": "Si2–N5", "group": "NH₂(Si), which leaves", "length_ang": 1.938, "bond_order": 0.49, "charge": -1.02, "hydrogen_bonds_accepted": 0}, {"atoms": "Si2–N1", "group": "NH₂", "length_ang": 1.745, "bond_order": 0.76, "charge": -1.01, "hydrogen_bonds_accepted": 1, "angle_from_the_leaving_atom": 93}, {"atoms": "Si2–N3", "group": "NH₃", "length_ang": 2.009, "bond_order": 0.41, "charge": -0.76, "hydrogen_bonds_accepted": 0, "angle_from_the_leaving_atom": 177}, {"atoms": "Si2–N4", "group": "NH₂", "length_ang": 1.719, "bond_order": 0.83, "charge": -1.04, "hydrogen_bonds_accepted": 0, "angle_from_the_leaving_atom": 92}, {"atoms": "Si2–O8", "group": "OH", "length_ang": 1.685, "bond_order": 0.68, "charge": -0.91, "hydrogen_bonds_accepted": 1, "angle_from_the_leaving_atom": 91}], "other_changing_bonds": [{"atoms": "N5–H27", "length_ang": 1.202, "bond_order": 0.53}, {"atoms": "O9–H27", "length_ang": 1.334, "bond_order": 0.33}]}, {"point": "intermediate 2", "what": "an adduct", "molecules": "Si₂H₁₃N₄O⁺ + OH⁻ + 2 H₂O", "free_energy_at_25_C_kJ_per_mol": {"ωB97M-V": 31.9, "PBE0-D3(BJ)": 24.8, "r²SCAN-D4": 17.5, "LC-ωPBE-D3(BJ)": 25.0, "CCSD(T)": 39.4, "ωB97M-V in C-PCM": 42.6}, "energy_without_thermal_terms_by_ωB97M-V_kJ_per_mol": -28.5, "centre": "Si2", "centre's_charge": 1.73, "centre's_neighbours": [{"atoms": "Si2–N5", "group": "NH₂(Si), which leaves", "length_ang": 2.047, "bond_order": 0.38, "charge": -0.93, "hydrogen_bonds_accepted": 0}, {"atoms": "Si2–N1", "group": "NH₂", "length_ang": 1.716, "bond_order": 0.83, "charge": -1.04, "hydrogen_bonds_accepted": 0, "angle_from_the_leaving_atom": 89}, {"atoms": "Si2–N3", "group": "NH₃", "length_ang": 1.962, "bond_order": 0.45, "charge": -0.77, "hydrogen_bonds_accepted": 0, "angle_from_the_leaving_atom": 179}, {"atoms": "Si2–N4", "group": "NH₂", "length_ang": 1.747, "bond_order": 0.76, "charge": -1.02, "hydrogen_bonds_accepted": 1, "angle_from_the_leaving_atom": 89}, {"atoms": "Si2–O9", "group": "OH", "length_ang": 1.649, "bond_order": 0.73, "charge": -0.97, "hydrogen_bonds_accepted": 0, "angle_from_the_leaving_atom": 88}], "imaginary_modes_counted_as_real_per_cm": ["20i"]}, {"point": "saddle 3", "what": "Between the two ends of its descents, H17 moves from O9 to O8.", "unstable_mode_per_cm": "638i", "that_mode_mostly_changes": ["O9–H17", "O8–H17"], "free_energy_at_25_C_kJ_per_mol": {"ωB97M-V": 27.9, "PBE0-D3(BJ)": 24.6, "r²SCAN-D4": 13.7, "LC-ωPBE-D3(BJ)": 23.9, "CCSD(T)": 36.6, "ωB97M-V in C-PCM": 35.5}, "energy_without_thermal_terms_by_ωB97M-V_kJ_per_mol": -23.0, "note": "By ωB97M-V, with the thermal terms, it lies under a neighbouring minimum, and so is no barrier from that side.", "centre": "Si2", "centre's_charge": 1.71, "centre's_neighbours": [{"atoms": "Si2–N5", "group": "NH₂(Si), which leaves", "length_ang": 2.053, "bond_order": 0.37, "charge": -0.94, "hydrogen_bonds_accepted": 0}, {"atoms": "Si2–N1", "group": "NH₂", "length_ang": 1.738, "bond_order": 0.78, "charge": -1.05, "hydrogen_bonds_accepted": 0, "angle_from_the_leaving_atom": 89}, {"atoms": "Si2–N3", "group": "NH₃", "length_ang": 1.992, "bond_order": 0.42, "charge": -0.77, "hydrogen_bonds_accepted": 0, "angle_from_the_leaving_atom": 178}, {"atoms": "Si2–N4", "group": "NH₂", "length_ang": 1.734, "bond_order": 0.79, "charge": -1.04, "hydrogen_bonds_accepted": 0, "angle_from_the_leaving_atom": 90}, {"atoms": "Si2–O9", "group": "O", "length_ang": 1.628, "bond_order": 0.81, "charge": -1.08, "hydrogen_bonds_accepted": 1, "angle_from_the_leaving_atom": 89}], "other_changing_bonds": [{"atoms": "O8–H17", "length_ang": 1.168, "bond_order": 0.47}, {"atoms": "O9–H17", "length_ang": 1.26, "bond_order": 0.38}]}, {"point": "intermediate 3", "what": "an adduct", "molecules": "Si₂H₁₂N₄O + 3 H₂O", "free_energy_at_25_C_kJ_per_mol": {"ωB97M-V": 15.6, "PBE0-D3(BJ)": 10.1, "r²SCAN-D4": 4.3, "LC-ωPBE-D3(BJ)": 8.3, "CCSD(T)": 19.9, "ωB97M-V in C-PCM": 31.7}, "energy_without_thermal_terms_by_ωB97M-V_kJ_per_mol": -43.4, "centre": "Si2", "centre's_charge": 1.71, "centre's_neighbours": [{"atoms": "Si2–N5", "group": "NH₂(Si), which leaves", "length_ang": 2.056, "bond_order": 0.37, "charge": -0.94, "hydrogen_bonds_accepted": 0}, {"atoms": "Si2–N1", "group": "NH₂", "length_ang": 1.732, "bond_order": 0.8, "charge": -1.05, "hydrogen_bonds_accepted": 0, "angle_from_the_leaving_atom": 90}, {"atoms": "Si2–N3", "group": "NH₃", "length_ang": 2.002, "bond_order": 0.41, "charge": -0.76, "hydrogen_bonds_accepted": 0, "angle_from_the_leaving_atom": 178}, {"atoms": "Si2–N4", "group": "NH₂", "length_ang": 1.761, "bond_order": 0.73, "charge": -1.01, "hydrogen_bonds_accepted": 1, "angle_from_the_leaving_atom": 89}, {"atoms": "Si2–O9", "group": "O", "length_ang": 1.611, "bond_order": 0.86, "charge": -1.07, "hydrogen_bonds_accepted": 2, "angle_from_the_leaving_atom": 90}]}, {"point": "saddle 4", "what": "Between the two ends of its descents, Si2–N5 breaks.", "unstable_mode_per_cm": "130i", "that_mode_mostly_changes": ["Si2–N5"], "free_energy_at_25_C_kJ_per_mol": {"ωB97M-V": 23.5, "PBE0-D3(BJ)": 21.0, "r²SCAN-D4": 14.1, "LC-ωPBE-D3(BJ)": 20.7, "CCSD(T)": 29.6, "ωB97M-V in C-PCM": 38.6}, "energy_without_thermal_terms_by_ωB97M-V_kJ_per_mol": -29.6, "centre": "Si2", "centre's_charge": 1.74, "centre's_neighbours": [{"atoms": "Si2–N5", "group": "NH₂(Si), which leaves", "length_ang": 2.538, "bond_order": 0.17, "charge": -0.98, "hydrogen_bonds_accepted": 0}, {"atoms": "Si2–N1", "group": "NH₂", "length_ang": 1.724, "bond_order": 0.81, "charge": -1.05, "hydrogen_bonds_accepted": 0, "angle_from_the_leaving_atom": 84}, {"atoms": "Si2–N3", "group": "NH₃", "length_ang": 1.927, "bond_order": 0.47, "charge": -0.77, "hydrogen_bonds_accepted": 0, "angle_from_the_leaving_atom": 175}, {"atoms": "Si2–N4", "group": "NH₂", "length_ang": 1.745, "bond_order": 0.75, "charge": -1.01, "hydrogen_bonds_accepted": 1, "angle_from_the_leaving_atom": 83}, {"atoms": "Si2–O9", "group": "O", "length_ang": 1.588, "bond_order": 0.95, "charge": -1.06, "hydrogen_bonds_accepted": 2, "angle_from_the_leaving_atom": 86}]}, {"point": "the products' complex", "molecules": "SiH₉N₃O₂ + SiH₅N + 2 H₂O", "free_energy_at_25_C_kJ_per_mol": {"ωB97M-V": -40.2, "PBE0-D3(BJ)": -43.3, "r²SCAN-D4": -55.0, "LC-ωPBE-D3(BJ)": -43.3, "CCSD(T)": -36.4, "ωB97M-V in C-PCM": -27.2}, "energy_without_thermal_terms_by_ωB97M-V_kJ_per_mol": -94.3, "centre": "Si2", "centre's_charge": 1.76, "centre's_neighbours": [{"atoms": "Si2–N5", "group": "NH₂(Si), which leaves", "length_ang": 3.822, "bond_order": 0, "charge": -1.02, "hydrogen_bonds_accepted": 1}, {"atoms": "Si2–N1", "group": "NH₂", "length_ang": 1.727, "bond_order": 0.8, "charge": -1.05, "hydrogen_bonds_accepted": 0}, {"atoms": "Si2–N3", "group": "NH₃", "length_ang": 2.035, "bond_order": 0.38, "charge": -0.76, "hydrogen_bonds_accepted": 0}, {"atoms": "Si2–N4", "group": "NH₃", "length_ang": 2.017, "bond_order": 0.39, "charge": -0.76, "hydrogen_bonds_accepted": 0}, {"atoms": "Si2–O8", "group": "O", "length_ang": 1.607, "bond_order": 0.9, "charge": -1.09, "hydrogen_bonds_accepted": 2}, {"atoms": "Si2–O9", "group": "OH", "length_ang": 1.676, "bond_order": 0.68, "charge": -0.97, "hydrogen_bonds_accepted": 0}]}], "barrier": {"at_25_C_kJ_per_mol": {"ωB97M-V": 77.1, "PBE0-D3(BJ)": 71.1, "r²SCAN-D4": 64.7, "LC-ωPBE-D3(BJ)": 73.9, "CCSD(T)": 85.9, "ωB97M-V in C-PCM": 80.5}, "range_over_the_methods_kJ_per_mol": 21.2, "that_range_as_percent_of_ωB97M-V's_barrier": 27, "by_ωB97M-V_it_runs": "from the separate reactants to saddle 1", "its_parts_by_ωB97M-V_kJ_per_mol": {"energy_in_a_vacuum": 32.2, "the_continuum": -2.7, "zero_point_energy": 4.0, "thermal_enthalpy": -0.8, "minus_T_times_entropy": 44.3}, "the_same_rise_by_the_structures'_B3LYP-D4_kJ_per_mol": 72.5}, "rates": [{"celsius": 25, "barrier_by_ωB97M-V_kJ_per_mol": 77.1, "log10_of_the_rate_per_second_in_pure_water": {"ωB97M-V": -0.7, "PBE0-D3(BJ)": 0.3, "r²SCAN-D4": 1.5, "LC-ωPBE-D3(BJ)": -0.2, "CCSD(T)": -2.3, "ωB97M-V in C-PCM": -1.3}}, {"celsius": 80, "barrier_by_ωB97M-V_kJ_per_mol": 86.1, "log10_of_the_rate_per_second_in_pure_water": {"ωB97M-V": 0.1, "PBE0-D3(BJ)": 1.0, "r²SCAN-D4": 2.0, "LC-ωPBE-D3(BJ)": 0.6, "CCSD(T)": -1.2, "ωB97M-V in C-PCM": -0.4}}, {"celsius": 160, "barrier_by_ωB97M-V_kJ_per_mol": 99.3, "log10_of_the_rate_per_second_in_pure_water": {"ωB97M-V": 1.0, "PBE0-D3(BJ)": 1.7, "r²SCAN-D4": 2.5, "LC-ωPBE-D3(BJ)": 1.4, "CCSD(T)": -0.1, "ωB97M-V in C-PCM": 0.6}}], "other_minima": [{"point": "intermediate 4", "what": "an adduct", "molecules": "Si₂H₁₂N₄O + 3 H₂O", "free_energy_at_25_C_kJ_per_mol": {"ωB97M-V": -16.1, "PBE0-D3(BJ)": -20.5, "r²SCAN-D4": -27.6, "LC-ωPBE-D3(BJ)": -24.1, "CCSD(T)": -13.3, "ωB97M-V in C-PCM": -1.5}, "energy_without_thermal_terms_by_ωB97M-V_kJ_per_mol": -64.0, "centre": "Si2", "centre's_charge": 1.72, "centre's_neighbours": [{"atoms": "Si2–N5", "group": "NH(Si), which leaves", "length_ang": 1.753, "bond_order": 0.68, "charge": -1.21, "hydrogen_bonds_accepted": 0}, {"atoms": "Si2–N1", "group": "NH₃", "length_ang": 2.024, "bond_order": 0.39, "charge": -0.76, "hydrogen_bonds_accepted": 0, "angle_from_the_leaving_atom": 91}, {"atoms": "Si2–N3", "group": "NH₃", "length_ang": 2.039, "bond_order": 0.38, "charge": -0.76, "hydrogen_bonds_accepted": 0, "angle_from_the_leaving_atom": 91}, {"atoms": "Si2–N4", "group": "NH₂", "length_ang": 1.723, "bond_order": 0.81, "charge": -1.04, "hydrogen_bonds_accepted": 0, "angle_from_the_leaving_atom": 116}, {"atoms": "Si2–O8", "group": "O", "length_ang": 1.612, "bond_order": 0.88, "charge": -1.03, "hydrogen_bonds_accepted": 3, "angle_from_the_leaving_atom": 116}]}], "net_reaction": {"about": "That bond's reaction with the neutral reagent, between separate molecules in the continuum with no explicit water, each at 1 mol/L but for water, which is pure. Against eight measured equilibria, ωB97M-V's net reactions are 28 kJ/mol (109%) too favourable for the four in which HF replaces a borate's OH, and 6 (47%) off on average for the rest.", "smiles": "N[Si](N)(N)N[SiH3] + O >> N[SiH3] + N[Si](N)(N)O", "free_energy_at_25_C_kJ_per_mol": {"ωB97M-V": -40.0, "PBE0-D3(BJ)": -36.6, "r²SCAN-D4": -42.0, "LC-ωPBE-D3(BJ)": -35.9, "CCSD(T)": -38.2, "ωB97M-V in C-PCM": -43.5}, "energy_without_thermal_terms_by_ωB97M-V_kJ_per_mol": -24.2}, "other_saddles_or_held_points": {"about": "These are the structures' own B3LYP-D4 energies, with no thermal terms, above the reactants' complex. None is on the paths above.", "list": [{"between": ["intermediate 4", "intermediate 1"], "is_a_saddle": true, "energy_kJ_per_mol": 19.5, "changing_bonds_ang": ["N–H 1.24", "O–H 1.28"]}, {"between": ["intermediate 3", "intermediate 1"], "is_a_saddle": true, "energy_kJ_per_mol": 40.0, "changing_bonds_ang": ["N–H 1.19", "O–H 1.36"]}, {"between": ["intermediate 4", "intermediate 3"], "is_a_saddle": true, "energy_kJ_per_mol": 53.2, "changing_bonds_ang": ["N–H 1.18", "O–H 1.36", "O–H 1.69"]}]}, "starts_in_the_search": 8933, "series": ["Si–NHSiH₃, with NH₂ or OH on the centre, in which what changes is the number of OH groups on the centre", "Si–NHSiH₃, with NH₂ or F on the centre, in which what changes is the number of F groups on the centre", "Si–NHSiH₃, with NH₂ or H on the centre, in which what changes is the number of H groups on the centre", "Si–NHSiH₃, with NH₂ or CH₃ on the centre, in which what changes is the number of CH₃ groups on the centre", "Si–NHSiH₃, with NH₂ or SiH₃ on the centre, in which what changes is the number of SiH₃ groups on the centre", "Si–NHSiH₃, with NH₂ or OSiH₃ on the centre, in which what changes is the number of OSiH₃ groups on the centre", "Si(NH₂)–NHSiH₃, with NH₂ or NHSiH₃ on the centre, in which what changes is the number of NHSiH₃ groups on the centre", "Si(NH₂)₃ bound to N, in which what changes is the group that leaves", "Si(NH₂)₃ bound to SiH₃ through a bridge, in which what changes is the bridge", "Si(NH₂)₃–NHSiH₃ with each etchant"], "structures_ang": {"the separate cluster": ["N -0.501 1.489 0.628", "Si 0.413 0.029 0.599", "N 2.025 0.571 0.354", "N 0.536 -1.035 1.945", "N -0.399 -0.903 -0.616", "Si -1.293 -0.331 -1.976", "H -0.137 2.301 1.121", "H -1.515 1.454 0.710", "H 2.795 -0.093 0.399", "H 2.219 1.297 -0.332", "H -0.263 -1.604 2.216", "H 1.068 -0.753 2.766", "H -0.229 -1.908 -0.598", "H -1.598 -1.494 -2.849", "H -0.539 0.672 -2.774", "H -2.581 0.309 -1.592"], "the reactants' complex": ["N -1.345 -0.031 -2.004", "Si -0.275 -0.653 -0.789", "N 0.984 0.425 -0.294", "N -1.296 -0.802 0.604", "N 0.566 -2.046 -1.352", "Si 2.070 -2.733 -0.833", "O -1.915 1.884 1.335", "O 0.276 2.195 3.048", "O 1.798 -0.115 2.355", "O -1.636 2.724 -1.354", "H -1.028 -0.094 -2.972", "H -2.318 -0.337 -1.963", "H 1.783 0.519 -0.921", "H -1.556 1.779 -1.657", "H -0.852 -1.165 1.449", "H -2.184 -1.289 0.475", "H 0.037 -2.635 -1.997", "H 2.075 -3.069 0.616", "H 2.299 -3.973 -1.613", "H 3.202 -1.798 -1.064", "H -0.485 2.126 2.425", "H -1.848 2.321 0.457", "H 0.822 1.403 2.856", "H 0.690 1.358 -0.003", "H 2.752 0.029 2.440", "H 1.605 0.004 1.387", "H -1.762 0.927 1.121", "H -2.460 3.045 -1.750"], "saddle 1": ["N -0.883 -0.832 -2.177", "Si 0.129 -0.767 -0.811", "N 0.525 1.013 -0.503", "N -0.039 -1.516 0.713", "N 1.630 -1.422 -1.377", "Si 2.998 -1.944 -0.460", "O -1.767 0.958 2.575", "O 0.823 1.632 2.284", "O -1.937 2.488 -1.286", "O -2.069 0.372 0.119", "H -0.718 -1.536 -2.892", "H -1.855 -0.544 -2.129", "H -0.226 1.652 -0.821", "H 1.381 1.279 -1.003", "H -0.837 -1.285 1.295", "H 0.220 -2.496 0.803", "H 1.783 -1.382 -2.385", "H 2.733 -3.196 0.299", "H 4.117 -2.194 -1.402", "H 3.426 -0.923 0.535", "H -0.126 1.400 2.482", "H -1.946 0.719 1.579", "H 1.347 0.950 2.732", "H 0.690 1.221 0.507", "H -2.123 1.649 -0.718", "H -2.128 3.239 -0.706", "H -2.347 1.707 2.776", "H -2.801 -0.243 -0.027"], "intermediate 1": ["N -0.276 2.240 0.413", "Si -0.568 0.196 0.146", "N 0.450 0.361 -1.284", "N 0.195 0.043 1.722", "N -2.280 0.513 0.026", "Si -3.480 -0.587 -0.539", "O 2.974 0.627 1.669", "O 3.079 -0.388 -0.944", "O -0.707 -1.531 -0.133", "O 1.711 -2.856 -0.518", "H -0.743 2.605 1.249", "H -0.621 2.798 -0.374", "H 0.258 -0.348 -1.991", "H 0.462 1.267 -1.751", "H 2.003 0.416 1.699", "H 0.140 -0.879 2.152", "H 0.841 -2.410 -0.387", "H -3.233 -1.087 -1.919", "H -3.643 -1.784 0.331", "H -4.778 0.141 -0.549", "H -2.623 1.456 0.199", "H 0.718 2.464 0.518", "H 2.143 -0.044 -1.086", "H 3.575 -0.145 -1.740", "H 2.322 -2.113 -0.700", "H 3.225 0.334 0.769", "H -0.031 0.740 2.431", "H -1.112 -2.030 0.590"], "saddle 2": ["N 0.825 1.463 -0.603", "Si 0.038 0.413 0.548", "N 1.508 0.820 1.857", "N -1.093 0.900 1.747", "N -1.364 -0.085 -0.693", "Si -2.288 1.054 -1.679", "O 0.811 -2.509 2.937", "O 0.631 -1.164 0.573", "O -0.100 -1.911 -1.885", "O 2.014 -0.364 -2.565", "H 0.297 1.886 -1.362", "H 1.508 2.141 -0.272", "H 1.434 0.227 2.690", "H 1.523 1.791 2.184", "H -0.843 1.295 2.648", "H -2.096 0.926 1.591", "H -2.028 -0.641 -0.140", "H -2.873 2.126 -0.840", "H -3.372 0.323 -2.376", "H -1.367 1.651 -2.673", "H 0.756 -2.056 2.060", "H 1.751 0.305 -1.892", "H 2.428 0.627 1.452", "H 1.692 -2.911 2.952", "H -0.651 -2.652 -2.171", "H 0.417 -1.680 -0.249", "H -0.853 -0.938 -1.368", "H 1.294 -1.038 -2.472"], "intermediate 2": ["N -2.442 -0.766 -0.478", "Si -0.900 -0.176 -0.010", "N -0.691 -1.647 1.272", "N -0.632 0.999 1.255", "N -1.125 1.373 -1.328", "Si -0.621 0.978 -3.011", "O 1.983 -1.617 2.431", "O 2.717 -0.620 0.173", "O 0.407 -0.662 -0.890", "O 2.126 1.858 0.955", "H -3.070 -0.301 -1.126", "H -2.861 -1.604 -0.087", "H -1.413 -1.669 1.999", "H 0.229 -1.618 1.756", "H -0.694 0.686 2.223", "H 1.174 1.642 1.097", "H 3.456 -0.987 -0.331", "H 0.841 1.126 -3.113", "H -1.279 1.972 -3.897", "H -1.095 -0.371 -3.366", "H -2.077 1.759 -1.299", "H -0.526 2.135 -0.988", "H -0.729 -2.552 0.794", "H 2.487 0.986 0.628", "H 1.359 -0.670 -0.481", "H -1.099 1.902 1.182", "H 2.356 -1.244 1.555", "H 2.118 -0.915 3.084"], "saddle 3": ["N -0.487 0.289 1.753", "Si 0.668 0.583 0.487", "N 0.126 2.500 0.479", "N 2.299 1.029 0.870", "N 1.197 -1.398 0.561", "Si 2.011 -1.946 -0.936", "O -2.739 2.061 -0.367", "O -2.017 -0.362 -1.361", "O 0.269 0.399 -1.080", "O -1.533 -2.557 0.139", "H -0.802 -0.648 1.984", "H -1.220 0.962 1.960", "H 0.211 2.990 1.374", "H 0.667 3.031 -0.208", "H 2.523 1.968 1.187", "H -1.769 -1.797 -0.464", "H -0.907 -0.009 -1.274", "H 0.990 -2.313 -1.934", "H 2.942 -0.918 -1.437", "H 2.796 -3.159 -0.587", "H 1.717 -1.649 1.409", "H 0.298 -1.910 0.610", "H -0.862 2.552 0.184", "H -1.484 -3.331 -0.441", "H -2.204 -0.515 -2.298", "H 2.960 0.361 1.256", "H -2.555 1.177 -0.786", "H -3.096 2.608 -1.081"], "intermediate 3": ["N -2.227 -0.670 0.380", "Si -0.592 -0.142 0.598", "N -0.295 -1.639 1.893", "N -0.231 1.023 1.868", "N -0.949 1.430 -0.679", "Si -0.607 0.940 -2.374", "O 0.442 -2.984 -1.464", "O 2.952 0.361 -0.669", "O 0.604 -0.636 -0.360", "O 2.446 1.934 1.588", "H -2.844 -0.289 -0.331", "H -2.530 -1.601 0.653", "H -0.944 -1.674 2.686", "H 0.651 -1.592 2.283", "H -0.727 1.912 1.824", "H -0.289 0.691 2.831", "H 2.932 0.859 -1.499", "H -1.324 1.914 -3.239", "H -1.157 -0.401 -2.640", "H 0.836 1.055 -2.644", "H -1.886 1.836 -0.572", "H -0.303 2.183 -0.416", "H -0.357 -2.543 1.416", "H 2.734 1.449 0.781", "H 2.009 -0.020 -0.566", "H 1.512 1.620 1.714", "H -0.344 -2.953 -2.028", "H 0.487 -2.064 -1.037"], "saddle 4": ["N -2.245 -0.592 0.483", "Si -0.569 -0.272 0.728", "N -0.346 -1.682 2.022", "N -0.162 0.995 1.856", "N -0.976 1.688 -0.831", "Si -0.774 1.133 -2.485", "O 0.149 -2.837 -1.809", "O 2.830 0.375 -0.791", "O 0.539 -0.717 -0.319", "O 2.661 1.401 1.813", "H -2.769 -0.086 -0.224", "H -2.563 -1.560 0.517", "H -0.974 -1.626 2.832", "H 0.613 -1.693 2.387", "H -0.478 1.935 1.626", "H -0.423 0.813 2.827", "H 2.697 1.032 -1.490", "H -1.364 2.099 -3.454", "H -1.472 -0.158 -2.666", "H 0.669 1.013 -2.776", "H -1.887 2.109 -0.630", "H -0.268 2.375 -0.561", "H -0.496 -2.603 1.596", "H 2.855 1.105 0.895", "H 1.911 -0.031 -0.632", "H 1.682 1.258 1.882", "H 0.860 -3.448 -1.569", "H 0.300 -2.025 -1.228"], "the products' complex": ["N -1.172 -2.636 -0.552", "Si -0.514 -1.163 0.063", "N -0.781 -0.360 -1.788", "N -0.203 -2.112 1.816", "N 2.003 1.688 -0.316", "Si 2.762 2.043 -1.837", "O -2.713 -0.151 2.947", "O -1.336 0.029 0.759", "O 1.146 -0.991 -0.091", "O -0.904 2.494 0.080", "H -1.092 1.534 0.364", "H -1.624 -2.711 -1.458", "H -1.768 -0.348 -2.059", "H -0.469 0.614 -1.811", "H -1.070 -2.419 2.266", "H 0.249 -1.468 2.469", "H 2.575 1.831 0.518", "H 3.131 3.472 -2.039", "H 4.001 1.233 -1.939", "H 1.814 1.657 -2.911", "H -2.151 -0.093 2.101", "H -1.397 -3.432 0.036", "H -0.271 -0.850 -2.529", "H 1.076 2.107 -0.157", "H 1.474 -0.060 -0.205", "H -2.086 -0.008 3.671", "H 0.406 -2.932 1.740", "H -1.084 3.032 0.863"], "intermediate 4": ["N 1.130 1.140 1.459", "Si 0.368 -0.254 0.204", "N -0.338 -1.767 -0.966", "N 1.135 -1.452 1.177", "N 1.322 0.375 -1.125", "Si 2.985 0.068 -1.420", "O -1.878 2.348 1.865", "O -1.121 0.341 0.364", "O -2.390 0.957 -1.868", "O -3.070 -1.293 1.069", "H 0.730 1.083 2.399", "H 2.148 1.108 1.565", "H -0.843 -1.376 -1.766", "H -1.007 -2.364 -0.470", "H -1.582 1.573 1.290", "H 1.022 -2.451 1.038", "H 0.783 0.660 -1.944", "H 3.780 0.357 -0.197", "H 3.458 0.944 -2.525", "H 3.302 -1.339 -1.808", "H -3.665 -1.321 0.306", "H 0.904 2.071 1.101", "H 0.391 -2.377 -1.347", "H -1.894 0.745 -1.019", "H -2.117 1.857 -2.095", "H -2.844 2.293 1.876", "H 1.614 -1.250 2.049", "H -2.325 -0.678 0.789"]}, "run_times": ["search by a learned potential (OrbMol-v2) plus a model of solvation (28 atoms): 1,067 s on 32 vCPUs (AMD EPYC).", "convergence of saddles, with the descents to their ends, by B3LYP-D4 in C-PCM water, in PySCF, 7 runs (28 atoms): 388 to 785 s each on 8 vCPUs (AMD EPYC, Intel Xeon).", "relaxation of the lowest candidates by B3LYP-D4 in C-PCM water, in PySCF, 6 runs (28 atoms): 321 to 511 s each on 8 vCPUs (AMD EPYC, Intel Xeon).", "vibrations by B3LYP-D4 in C-PCM water, in PySCF, 11 runs (16 to 28 atoms): 174 to 972 s each on 16 vCPUs (AMD EPYC, Intel Xeon).", "search by a learned potential (OrbMol-v2) plus a model of solvation, 3 runs (12 to 16 atoms): 99 to 287 s each on 16 vCPUs (AMD EPYC).", "relaxation of the lowest candidates by B3LYP-D4 in C-PCM water, in PySCF, 5 runs (3 to 16 atoms): 17 to 183 s each on 4 vCPUs (AMD EPYC, Intel Xeon).", "vibrations by B3LYP-D4 in C-PCM water, in PySCF, 4 runs (3 to 12 atoms): 7 to 235 s each on 4 vCPUs (AMD EPYC, Intel Xeon).", "search by a learned potential (OrbMol-v2) plus a model of solvation, 2 runs (3 to 7 atoms): 10 to 22 s each on 4 vCPUs (AMD EPYC).", "def2-TZVPD single points in PySCF, in four functionals in SMD water, and in ωB97M-V also in C-PCM and a vacuum, 15 runs (3 to 28 atoms): 18 to 1,001 s each on 4 vCPUs (AMD EPYC, Intel Xeon)."]}